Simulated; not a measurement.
{"formula": "NiMn2(PO4)3", "space_group": "C2", "property": "refractive index and optical absorption", "method": {"name": "r²SCAN+U by independent particles, moved to HSE06's gap, without excitons, local fields, phonons or spin–orbit coupling", "program": "dft", "known_error": "We have no test on magnets, and in our tests on 54 other crystals with direct gaps over 1.2 eV, it missed the refractive index measured below the gap by 3% on average."}, "notes": ["The onsets share the error of HSE06's gap. In our tests on 44 magnetic insulators of 3d metals, HSE06 missed the measured gap, mostly an edge of absorption, by 0.7 eV on average, and was usually too wide.", "Coordinates of k are in the reciprocal axes of the conventional cell.", "The remaining notes are on the crystal's structure and ground state.", "In our tests on oxides, the gap in r²SCAN with a U missed measured ones by 0.5 eV on average, and was about as often too wide as too narrow.", "r²SCAN+U can choose the wrong magnetic order, or give one to a crystal that really has none.", "With a U, an order of the d orbitals can distort a crystal far more than it really does."], "caution": "Some of these results are doubtful; see the notes after them.", "structure": {"cell": {"a": 14.202, "b": 8.482, "c": 8.458, "beta": 125}, "sites": [["Ni", "4c", 0.2488, 0, 0.2458], ["Mn", "4c", 0.1076, 0.5008, 0.8903], ["Mn", "4c", 0.1107, 0.001, 0.3957], ["P", "2a", 0, 0.7881, 0], ["P", "2b", 0, 0.7025, 0.5], ["P", "4c", 0.1465, 0.1485, 0.7941], ["P", "4c", 0.1474, 0.3555, 0.2848], ["O", "4c", 0.031, 0.3955, 0.2452], ["O", "4c", 0.0339, 0.0946, 0.7577], ["O", "4c", 0.0546, 0.687, 0.9228], ["O", "4c", 0.0673, 0.7958, 0.4461], ["O", "4c", 0.0912, 0.5899, 0.6659], ["O", "4c", 0.0971, 0.8919, 0.1592], ["O", "4c", 0.1598, 0.416, 0.1284], ["O", "4c", 0.1618, 0.1089, 0.6377], ["O", "4c", 0.1663, 0.3306, 0.8196], ["O", "4c", 0.1689, 0.1777, 0.2982], ["O", "4c", 0.2339, 0.4341, 0.4847], ["O", "4c", 0.238, 0.0749, 0.996]], "relaxed_in": "r²SCAN+U (U = 2.4 eV on Ni and 1.7 eV on Mn)", "starting_structure": "a calculated one from the Materials Project"}, "values": {"refractive_index_at_long_wavelengths": 2.0, "electronic_permittivity": 3.99, "refractive_index_at_589_nm": 2.29, "refractive_index_at_589_nm_by_polarisation": {"nearly perpendicular to the bc plane": 2.02, "along b": 2.41, "at 3° from c": 2.41}, "birefringence_at_long_wavelengths": 0.104, "birefringence_at_589_nm": 0.39, "abbe_number": null, "onset_of_direct_absorption_at_1_per_μm_eV": 2.3, "onset_above_band_gap_eV": 0.14, "onset_of_direct_absorption_at_10_per_μm_eV": 2.35, "direct_absorption_at_589_nm_per_μm": 0, "efficiency_of_an_ideal_solar_cell_0.5_μm_thick_by_direct_absorption_percent": 14.9}, "ground_state": {"method": "r²SCAN+U", "program": "dft", "energy_above_hull_meV_per_atom": 41, "magnetic_order": "antiferromagnetic"}, "notes_on_the_results": {"notes": ["Every transition is moved up by 1.30 eV, which makes the least direct gap 2.30 eV, as in HSE06. The band gap in HSE06 is 2.16 eV, and without phonons nothing is absorbed between the two.", "The transition across r²SCAN+U's least direct gap, at a point near k = (0, 0.4, 0), is weak: its Kane energy 2|p|²/m is 0.11 eV, as a mean over polarisations. No transition at that point up to 3.0 eV higher has a mean Kane energy of 1 eV. But absorption is strong just above that gap, so the transition across the least direct gap doesn't describe the edge.", "Some polarisation reaches 1 per μm at 2.30 eV, and at 2.38 eV all of them do, a spread of 0.08 eV. The first polarisation lies along c and the last perpendicular to the bc plane, 89° apart.", "Up to 9 eV, the mean ε₂, smoothed by 0.1 eV, has peaks of 4.1 at 2.6 eV, 2.2 at 3.8 eV and 2.6 at 5.0 eV.", "The mean index rises by 0.4468 from 656 to 486 nm, for an Abbe number of 2.9, which doesn't count, since the crystal absorbs at or near those wavelengths.", "Sunlight (AM1.5G) offers 11.3 mA/cm² above the band gap of 2.16 eV, of which a film 500 nm thick on a mirror, with no reflection at its front, absorbs 8.7 by direct transitions. With only the radiative loss of a perfect absorber with that gap, a film's efficiency would be 14.9%. That is as uncertain as the absorption near the edge.", "The shift exceeds the gap that it corrects, so the strength of the absorption near the edge is uncertain. Where that absorption is strong, the index is uncertain too, even at long wavelengths. In a magnet one shift for all transitions is crude, and those within an ion's own shell, which colour many such crystals, are missing.", "The remaining notes are on the crystal's structure and ground state.", "The crystal's relaxation began in space group R-3c with 36 atoms in the primitive cell, and didn't keep that symmetry."]}, "run_times": {"this_property": ["HSE06 single point with band energies (36 atoms, 16 k-points, bands at 6 k-points, spin-polarised): 2.2 min on 16 vCPUs (AMD EPYC).", "r²SCAN+U single point with independent-particle optics, 2 runs (36 atoms, 6×6×6 k-mesh, spin-polarised): 20 min (1 k-point for the optics, 75 empty bands) and 3.0 h (126 empty bands, k·p interpolation between the k-points) on 16 vCPUs (AMD EPYC).", "Together these used 54 vCPU-hours."]}}